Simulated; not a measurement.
{"formula": "Cs2PoOF4", "space_group": "Cmcm", "property": "Bader charges", "method": {"name": "r²SCAN, with Bader's analysis of the density", "program": "our DFT code", "known_error": "In our tests on over 100 crystals, our DFT code's and VASP's mean charges of an element differed by 0.01 e in the median, and by about 0.3 e at most, in perchlorates, where our DFT code's match a calculation with all the electrons."}, "notes": ["A Bader charge is not an oxidation state: in a salt it's usually smaller, and in an alloy it also counts how the atoms share the space.", "Our own script averages the atoms' charges, and gives any maximum of the density on a bond between two like atoms of a non-metal or metalloid to those atoms.", "The values leave out spin–orbit coupling.", "The remaining notes are on the crystal's structure and ground state.", "Nearly all the compounds of Po from which the hull is built are copies of like elements' compounds, so a missing competing phase is likelier than usual.", "Without spin–orbit coupling, the gap in r²SCAN of a compound of Pb, Bi or Po can be far wider than the real one, as it is in PbTe and Bi₂Te₃.", "With spin–orbit coupling a gap in r²SCAN is usually too narrow, so it needn't be nearer the real one than the gap without."], "values": {"mean_charges_e": {"Cs": 0.92, "Po": 2.48, "O": -1.15, "F": -0.79}, "mean_basin_volumes_Å3": {"Cs": 35.6, "Po": 20.7, "O": 19.6, "F": 17.5}}, "structure": {"cell": {"a": 6.885, "b": 14.626, "c": 7.241}, "sites": [["Cs", "4c", 0, 0.0588, 0.25], ["Cs", "4c", 0, 0.7447, 0.25], ["Po", "4c", 0, 0.3919, 0.25], ["O", "4c", 0, 0.2623, 0.25], ["F", "16h", 0.2265, 0.3922, 0.0419]], "relaxed_in": "r²SCAN", "starting_structure": "a guess, made by putting other elements into another crystal's structure, with its cell estimated from like compounds, by learned potentials and a fit to DFT's volumes"}, "ground_state": {"method": "r²SCAN", "program": "our DFT code", "energy_above_hull_meV_per_atom": 9, "magnetic_order": "none"}, "run_times": {"this_property": ["Our DFT code, r²SCAN single point with Bader charges (16 atoms, 120 k-points): 28 s on 4 vCPUs (Intel Xeon)."]}}